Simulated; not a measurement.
{"formula": "Mg30NiVO32", "space_group": "P4/mmm", "property": "Bader charges", "method": {"name": "r²SCAN+U (U = 2.4 eV on Ni and 1 eV on V), with Bader's analysis of the density", "program": "our DFT code", "known_error": "In our tests on over 100 crystals, our DFT code's and VASP's mean charges of an element differed by 0.01 e in the median, and by about 0.3 e at most, in perchlorates, where our DFT code's match a calculation with all the electrons."}, "notes": ["Sites are numbered by element in the order of the structure's list, and are given only where an element's atoms differ by 0.05 e or more.", "A Bader charge is not an oxidation state: in a salt it's usually smaller, and in an alloy it also counts how the atoms share the space.", "Our own script averages the atoms' charges, and gives any maximum of the density on a bond between two like atoms of a non-metal or metalloid to those atoms.", "The remaining notes are on the crystal's structure and ground state.", "In our tests on oxides, the gap in r²SCAN with a U missed measured ones by 0.5 eV on average, and was about as often too wide as too narrow.", "r²SCAN+U can choose the wrong magnetic order, or give one to a crystal that really has none."], "caution": "The crystal's structure or ground state is in some doubt; see the notes after the results.", "structure": {"cell": {"a": 8.417, "c": 8.418}, "sites": [["Mg", "1a", 0, 0, 0], ["Mg", "1b", 0, 0, 0.5], ["Mg", "2e", 0, 0.5, 0.5], ["Mg", "2f", 0, 0.5, 0], ["Mg", "4j", 0.2506, 0.2506, 0], ["Mg", "4k", 0.2497, 0.2497, 0.5], ["Mg", "8s", 0.2501, 0, 0.2499], ["Mg", "8t", 0.2501, 0.5, 0.2491], ["Ni", "1c", 0.5, 0.5, 0], ["V", "1d", 0.5, 0.5, 0.5], ["O", "2g", 0, 0, 0.2498], ["O", "2h", 0.5, 0.5, 0.2465], ["O", "4i", 0, 0.5, 0.2493], ["O", "4l", 0.25, 0, 0], ["O", "4m", 0.2496, 0, 0.5], ["O", "4n", 0.2485, 0.5, 0], ["O", "4o", 0.2455, 0.5, 0.5], ["O", "8r", 0.2504, 0.2504, 0.25]], "relaxed_in": "r²SCAN+U (U = 2.4 eV on Ni and 1 eV on V)", "starting_structure": "a calculated one from the Materials Project"}, "values": {"mean_charges_e": {"Mg": 1.74, "Ni": 1.26, "V": 1.44, "O": -1.72}, "charges_of_unlike_sites_e": {"O1": -1.74, "O2": -1.62, "O3": -1.74, "O4": -1.74, "O5": -1.74, "O6": -1.67, "O7": -1.7, "O8": -1.74}, "mean_basin_volumes_Å3": {"Mg": 4.5, "Ni": 8.6, "V": 9.4, "O": 13.9}}, "ground_state": {"method": "r²SCAN+U", "program": "our DFT code", "energy_above_hull_meV_per_atom": 16, "magnetic_order": "ferromagnetic", "kind_of_order_is_decided_in_this_method": false}, "notes_on_the_results": {"notes": ["The remaining notes are on the crystal's structure and ground state.", "The lowest calculated mixture of competing phases rests on the fitted energy of Ni, with which that metal's compounds are usually off by 0.1 eV for each of its atoms, and seldom by over 0.3. Alloys and other metal-rich compounds of Ni are left out in r²SCAN+U, and one of them might lower the mixture.", "The magnetic order is undecided, since the lowest states are too close to rank with confidence."]}, "run_times": {"this_property": ["Our DFT code, r²SCAN+U single point with Bader charges (64 atoms, 96 k-points, spin-polarised): 46 s on 16 vCPUs (AMD EPYC)."]}}